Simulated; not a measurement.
{"formula": "CaAl2F8", "space_group": "C2/c", "property": "relaxed structure and formation energy", "method": {"name": "r²SCAN", "program": "dft", "known_error": "On oxides and halides in our tests, it missed measured formation enthalpies by 0.07 eV per atom and volumes by 1% on average. Its competing phases and elements may have used any of our builds. Put on one zero, their energies agreed within 0.13 meV per atom in nine of ten, but about one magnetic run in fifty ended in another state."}, "notes": ["A learned potential took the relaxation's first steps, and DFT finished it. No distortion of lower symmetry was looked for, except any that an order of spins or orbitals brings, so the crystal may be unstable against one.", "The hull is built from a list of measured and predicted phases of these elements, in the same method. Most of those were relaxed by a learned potential and then loosely by DFT, which in a few left the potential's cell as it was.", "A label such as Al1 counts that element's sites, in the structure's order.", "The formation energy is relative to fcc Ca, fcc Al and F₂ molecules.", "Our list of phases has no other structure of this formula, so none was compared.", "The relaxed crystal is itself among the listed phases, one from the Materials Project.", "The gap of a halide in r²SCAN is typically 25 to 35% too narrow, by our tests."], "structure": {"cell": {"a": 6.694, "b": 10.812, "c": 7.459, "beta": 91.68}, "sites": [["Ca", "4e", 0, 0.0345, 0.25], ["Al", "4c", 0.25, 0.25, 0], ["Al", "4e", 0, 0.3714, 0.25], ["F", "8f", 0.0374, 0.3518, 0.0103], ["F", "8f", 0.0793, 0.1218, 0.9674], ["F", "8f", 0.1915, 0.4751, 0.2866], ["F", "8f", 0.1925, 0.2387, 0.2417]], "relaxed_in": "r²SCAN", "before_relaxation": {"source": "a calculated one from the Alexandria database", "space_group": "C2/c", "cell": {"a": 6.786, "b": 10.976, "c": 7.647, "beta": 90.78}, "sites": [["Ca", "4e", 0, 0.0316, 0.25], ["Al", "4c", 0.25, 0.25, 0], ["Al", "4e", 0, 0.3711, 0.25], ["F", "8f", 0.0373, 0.3512, 0.0128], ["F", "8f", 0.0803, 0.1215, 0.9707], ["F", "8f", 0.1912, 0.4743, 0.2837], ["F", "8f", 0.1927, 0.2389, 0.2391]]}}, "values": {"formation_energy_eV_per_atom": -3.9, "energy_above_hull_meV_per_atom": 72, "cohesive_energy_eV_per_atom": 5.38, "band_gap_eV": 8.39, "gap_is_direct": false, "least_direct_gap_eV": 8.51, "density_g_per_cm3": 3.03, "volume_Å3_per_atom": 12.26, "magnetic_order": "none", "dimensions_of_bonding": 3, "is_polar": false, "nearest_neighbours_Å": {"Al–F": 1.72, "Ca–F": 2.19}, "neighbours": {"Ca": "8 F at 2.19 to 2.56 Å", "Al1 and Al2": "6 F at 1.72 to 1.93 Å [AlF₆ octahedron, uneven bonds, angles 77 to 101°]", "F1": "2 Al at 1.80 and 1.83 Å (104° apart)", "F2": "1 Al at 1.81 Å and 2 Ca at 2.38 and 2.39 Å", "F3": "1 Al at 1.72 Å and 1 Ca at 2.19 Å", "F4": "2 Al at 1.86 and 1.93 Å (98° apart) and 1 Ca at 2.56 Å"}, "shortest_distances_of_other_pairs_Å": {"Al–Al": 2.86, "Ca–Al": 3.45, "Ca–Ca": 3.8}, "lowest_mixture_of_other_formulas": [{"formula": "AlF3", "space_group": "R-3c", "share_of_atoms": 0.727, "formation_energy_eV_per_atom": -3.87, "structure_is_from": "the Materials Project"}, {"formula": "CaF2", "space_group": "Fm-3m", "share_of_atoms": 0.273, "formation_energy_eV_per_atom": -4.245, "structure_is_from": "the Materials Project"}], "energy_above_that_mixture_meV_per_atom": 72}, "notes_on_the_results": {"notes": ["Through its 8 F, Ca shares edges with 2 Ca and 3 Al, and corners with 4 Al. Through its 6 F, Al1 shares edges with 2 Ca and 2 Al, and corners with 2 Ca. Through its 6 F, Al2 shares edges with 1 Ca and 2 Al, and corners with 2 Ca.", "No moments survive from a start with parallel spins.", "The band gap is indirect, from the zone-boundary point k = (0, 1, 0) to Γ. The least direct gap lies at Γ. Here k is in the reciprocal axes of the conventional cell."]}, "run_times": {"relaxation_and_ground_state": ["The learned potential PET-MAD, first guess at the structure, which DFT may not use (22 atoms): 13 s on 4 vCPUs (AMD EPYC).", "r²SCAN single point, 2 runs (22 atoms): 7 s (45 k-points, spin-polarised) and 9 s (144 k-points) on 16 vCPUs (AMD EPYC).", "r²SCAN relaxation (22 atoms, 45 k-points, 4 steps): 8 s on 16 vCPUs (AMD EPYC).", "r²SCAN single point with band energies (22 atoms, 45 k-points, bands at 83 k-points): 11 s on 16 vCPUs (AMD EPYC).", "r²SCAN single point with band energies (22 atoms, 45 k-points, bands at 10 k-points): 13 s on 4 vCPUs (AMD EPYC).", "Together these used 11 vCPU-minutes."]}}